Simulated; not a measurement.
{"formula": "C5H7BrO2", "space_group": "P2_12_12_1", "property": "band gap", "method": {"name": "HSE06, without phonons or spin–orbit coupling, but for the values that name the coupling", "program": "dft", "known_error": "In our tests on crystals of molecules or rare-gas atoms, HSE06's gap was 2 to 4.6 eV narrower than our G₀W₀'s and 3.8 narrower than one measured band gap, though 0.3 above one edge of absorption."}, "notes": ["HSE06's band edges were sought on its k-mesh, at points where the ground state's bands lie at or near their edges, and where its own levels pointed to a narrower gap. So a place that symmetry doesn't fix is usually taken from those bands, and is only rough.", "Coordinates of k are in the reciprocal axes of the conventional cell."], "structure": {"cell": {"a": 4.182, "b": 11.285, "c": 12.328}, "sites": [["C", "4a", 0.0034, 0.0823, 0.0385], ["C", "4a", 0.012, 0.2384, 0.1624], ["C", "4a", 0.0903, 0.9903, 0.1246], ["C", "4a", 0.1201, 0.1602, 0.2567], ["C", "4a", 0.2407, 0.9566, 0.7213], ["H", "4a", 0.0884, 0.6381, 0.1932], ["H", "4a", 0.1299, 0.4496, 0.3453], ["H", "4a", 0.1423, 0.5415, 0.5246], ["H", "4a", 0.1371, 0.8109, 0.3081], ["H", "4a", 0.207, 0.7944, 0.8084], ["H", "4a", 0.2204, 0.1194, 0.0017], ["H", "4a", 0.2197, 0.2749, 0.1198], ["O", "4a", 0.0267, 0.006, 0.7703], ["O", "4a", 0.1799, 0.6731, 0.4122], ["Br", "4a", 0.17, 0.1385, 0.557]], "relaxed_in": "r²SCAN+rVV10", "starting_structure": "a measured one from the Crystallography Open Database"}, "values": {"band_gap_eV": 5.28, "gap_type": "indirect", "valence_top_at": "zone-boundary point k = (0.5, 0, 0)", "conduction_bottom_at": "Γ", "least_direct_gap_eV": 5.46, "least_direct_gap_at": "near k = (0.44, 0, 0)", "band_gap_with_spin_orbit_eV": 5.27}, "ground_state": {"method": "r²SCAN+rVV10", "program": "dft", "energy_above_hull_meV_per_atom": 239, "band_gap_eV": 3.99, "magnetic_order": "none"}, "notes_on_the_results": {"notes": ["The gap with spin–orbit coupling is HSE06's, less the 0.01 eV that the coupling takes from the gap in r²SCAN on this structure.", "The remaining notes are on the crystal's structure and ground state.", "Its volume ends 5% smaller than in the measured structure from which it began. The calculation leaves out thermal and zero-point expansion."]}, "run_times": {"this_property": ["HSE06 single point with band energies (60 atoms, 12 k-points, bands at 2 k-points): 2.8 min on 32 vCPUs (AMD EPYC).", "r²SCAN single point (60 atoms, 20 k-points): 54 s on 4 vCPUs (Intel Xeon).", "r²SCAN single point (60 atoms, 84 k-points): 25 s on 16 vCPUs (Intel Xeon).", "r²SCAN single point with band energies, 3 runs (60 atoms, 20 k-points): from 24 s (bands at 7 k-points) to 45 s (bands at 43 k-points) on 16 vCPUs, summing to 99 s.", "r²SCAN+SOC single point with band energies (60 atoms, 20 k-points, with a search for the band edges): 38 min on 16 vCPUs (AMD EPYC).", "Together these used 12 vCPU-hours.", "Of these, the runs added for a study of the band edges with spin–orbit coupling used 11 vCPU-hours."]}}